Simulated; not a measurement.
{"formula": "Y2ScMg", "space_group": "Imm2", "property": "optical response and colour of a metal", "method": {"name": "r²SCAN", "program": "dft", "known_error": "In our tests on 21 metals, its reflectance near 633 nm missed the measured one by 4 percentage points in the median, but by 19 to 28 in copper, TiN and AuAl₂, and in an earlier test by 38 in VN."}, "notes": ["The spectrum is that of independent particles, without local fields or spin–orbit coupling. The free electrons' damping isn't calculated, but taken as 0.1 eV. The transitions between bands are smeared by 0.1 eV, and their lifetimes, which would smooth peaks and dips, are left out.", "A reflectance is a flat surface's at normal incidence, and the colour is that of its mirror reflection in daylight. They and ε are means over polarisations. The film is free-standing and has that mean ε, and the sunlight is AM1.5G. The sphere is far smaller than the wavelength, and a value for a range is a mean over photon energy.", "The lowest plasmon is taken as the first energy at which ε₁ rises through zero with an ε₂ under 2, or under 5 if that zero is sharp. The strongest peak of energy loss can lie far higher. Over 8 eV ε₁ often grazes zero, so the plasmon can be many eV wide, and another zero could have counted. Its energy hasn't been tested against measurement."], "values": {"unscreened_plasma_energy_of_free_electrons_eV": 2.45, "least_unscreened_plasma_energy_over_polarisations_eV": 2.28, "polarisation_of_plasmon_and_onset": "along a", "lowest_plasmon_eV": 11.94, "interband_onset_eV": null, "reflectance_percent": {"450 nm": 53, "550 nm": 56, "633 nm": 59, "650 nm": 58}, "permittivity_at_633_nm": {"ε1": -4.8, "ε2": 21}, "interband_ε2": {"0.5 eV": 57, "0.75 eV": 40, "1 eV": 26, "1.25 eV": 20, "1.5 eV": 17, "2 eV": 19, "3 eV": 8.8, "5 eV": 4.5}, "plasmonic_quality_−ε1/ε2_at_633_nm": 0.23, "colour_CIELAB": {"L*": 80, "a*": 0, "b*": 3, "C*": 3}, "sunlight_absorbed_by_an_opaque_piece_percent": 43, "daylight_through_a_10_nm_film_percent": 27, "width_of_hyperbolic_range_eV": 0.0, "absorption_of_a_small_sphere_in_water_um2_per_um3": {"400 to 700 nm": 22, "700 to 1350 nm": 6.7}, "mean_interband_ε2_from_800_to_2500_nm": 30}, "structure": {"cell": {"a": 3.764, "b": 5.358, "c": 11.247}, "sites": [["Y", "2a", 0, 0, 0], ["Y", "2b", 0, 0.5, 0.2211], ["Sc", "2a", 0, 0, 0.4537], ["Mg", "2b", 0, 0.5, 0.7375]], "relaxed_in": "r²SCAN", "starting_structure": "a calculated one from the Alexandria database"}, "ground_state": {"method": "r²SCAN", "program": "dft", "energy_above_hull_meV_per_atom": 52, "magnetic_order": "none"}, "notes_on_the_results": {"notes": ["The free electrons' plasma energy is 2.45 eV (2.6 along a, 2.4 along b and 2.3 along c). The plasmon is given for light polarised along a, where the crystal conducts best. That polarisation's ε₁ first rises through zero at 1.22 eV, but with an ε₂ of 20 that is too damped to count as a plasmon. The lowest zero that is sharp, or has little loss, is the plasmon at 11.94 eV.", "Up to 8 eV, the mean ε₂ of the transitions between bands has local peaks of 23 at 1.8 eV and 5.0 at 6.7 eV. For light polarised along a, the ε₂ of the transitions between bands is already over 1 at 0.3 eV, the lowest energy that is looked at, so no onset is given. A clear window, in which it stays under 1 just above the plasmon, is looked for only where the plasmon lies under 5 eV.", "At 633 nm, depending on the polarisation, it reflects 58% along a, 64% along b and 55% along c, a contrast of 9 points.", "The absorption of a small sphere of it in water has no strong, clear peak between 0.5 and 5 eV, but rises to 95 μm² per μm³ by 5 eV. The sphere's plasmon needs ε₁ near −3.5 and a small ε₂.", "From 5.82 eV to 6.60 eV, ε₁ is negative for one polarisation and positive for another, and that is the widest of several such stretches. But to count as hyperbolic it has to be larger in size than ε₂ in both, and no such range is 0.05 eV wide. Within that stretch it comes nearest at 6.13 eV, where ε is −0.97 + 4.1i along a, −0.30 + 4.2i along b and 0.90 + 4.0i along c."]}, "run_times": {"this_property": ["r²SCAN single point with independent-particle optics (4 atoms, 540 k-points, 270-point k-mesh for the optics, 70 bands, k·p interpolation between the k-points): 44 s on 4 vCPUs (Intel Xeon)."]}}